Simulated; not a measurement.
{"property": "capture of carriers at a defect's level", "host": "wurtzite AlN", "formula": "AlN", "space_group": "P6_3mc", "defect": "C on a site of N next to Li on a site of Al", "symbol": "C_N–Li_Al", "level": "(+1/0)", "method": "Every value is calculated by DFT, and not measured, in our plane-wave PAW DFT code. Each is under its method's name: the screened hybrid HSE06; DD-r²SCAN, which is r²SCAN with a share of 1/ε∞ = 0.236 of unscreened exact exchange; the middle-range hybrid HISS; or plain r²SCAN, whose gap is too narrow. The cell has 160 sites, on r²SCAN's lattice, with one mean-value k-point and smooth cutoffs centred on 480 eV (HSE06 and HISS) and 510 eV (DD-r²SCAN and r²SCAN). Each charge's start came from a search of many sites, shapes and spins in r²SCAN and HSE06, on an earlier build. HSE06 relaxed those starts. To find two states that a downhill path joins, one charge's structure is then given the other charge and relaxed. Each method relaxed both states at those spins, and followed each along the line through the minima, with closed shells kept unpolarised. Lower electronic states were searched for at both minima's structures, and not at the other points. The points take a looser SCF tolerance than the default, which moved a test's energy by under 0.2 meV. Where the carrier leaves its orbital on the defect, the difference of the two curves is extended as a straight line. Levels have Kumagai and Oba's correction (Phys. Rev. B 89, 195205), and count from that method's own band edges. The ions beyond the cell are added, as a second vibration that a point charge displaces, to the relaxation energies, Huang–Rhys factors, light, barriers and cross-sections. Cross-sections follow Alkauskas, Yan and Van de Walle (Phys. Rev. B 90, 075202), on each method's anharmonic curves. All take HSE06's electron–phonon coupling with the bands within 26 meV of the edge, uncorrected for the cell's charge, and a point charge's Sommerfeld factor at HSE06's harmonic mean mass. That analysis is by our own code. There is no spin–orbit coupling, dispersion term, vibrational entropy or narrowing of the gap by vibrations.", "lab_check": {"result": "This kind missed most of the marks that were set before it was compared with measurements. Only its levels passed. The figures are HSE06's, mostly for Si, Ge and GaN, and no gate oxide or silicon nitride was checked.", "levels": "Passed in HSE06 and DD-r²SCAN, and missed in the other two. 55 of 57 were found, and missed by 0.13 eV on average (10% of the gap), and by up to 0.67. DD-r²SCAN's missed by 0.13, HISS's by 0.18 and r²SCAN's by 0.28. Differences within a host missed by 0.14 eV, which is 90% of their mean size, though those over 0.2 eV had the right sign in 93% of pairs. The only three in oxides (Ga₂O₃ and ZnO) were all about 0.4 eV too shallow (34 to 71% of their depth). HSE06's gaps of GaN and AlN are 8% too narrow, and the other hybrids' 5 to 16% too wide. Oxides' gaps may be further off.", "relaxation_energies": "Missed. 20 were too large by 0.17 eV on average (53% of the measured mean), as an offset and not a factor, and the other hybrids' were larger still. In GaN about 0.07 eV of that comes from how the measured ones are defined. Changes within a host were good to 28%, and those over 0.1 eV had the right sign in 96% of pairs. Ten phonon energies were 37% too low, largely as they leave out the ions beyond the cell.", "light": "Missed. All 16 energies were too low, by 0.45 eV on average (17%; DD-r²SCAN's missed by 12% and HISS's by 11%) and by up to 1.3 in ZnO, though changes over 0.2 eV within a host all had the right sign. Ten widths in GaN were within 11% on average, but their order was unreliable.", "cross_sections": "Missed badly. 30 of 44 got a value. The 16 that release under three times their relaxation energy were off by a median factor of 10, and by up to 10⁵. The other 14 were off by a median factor of about 6,000, and by up to 10¹⁰ or more, nearly all too low, as were all 7 at attractive centres.", "barriers": "Missed. The cross-sections' own had a value for only 11, which missed by 0.02 eV on average, or as much as their size. Of the 16 classical barriers on the curves, 8 were under 0.1 eV, and the rest were 0.12 to 2.3 eV. So a high barrier or a small cross-section here doesn't show that the real capture is slow."}, "known_error": "A random sample, of 69 levels of 25 defects, was repeated in HSE06 in a cell about twice as large, at one k-point. In gaps over 2 eV the levels moved by 0.3% of the gap on average, the relaxation energies by 1.5% of their mean and the barriers by 5% of theirs. In narrower gaps those were 1.3%, 7% and 27%, the last mostly in a few cases. Cross-sections typically moved under twofold, but at worst by over 10⁵ (in Ge). By the later, fuller set of those repeats, about one in nine distances between the minima, and one in seven Huang–Rhys factors, moved by 10% or more. Searching 26 crossings in all coordinates changed their barriers by about 20% of their mean, and lowered 5 by over 0.1 eV. In a small cell, VASP's HSE06 repeated 172 sums of the two relaxation energies to 0.3% of their mean in the wider gaps, and to 0.5% in the narrower. In one more it ended in another electronic state, and was 55% higher. A barrier that rests on an extended curve is rough. Searching 61 defects again, with three times the random moves, found a lower state at 7 of their 183 stable charges (4%).", "definitions": "Q is the mass-weighted distance along the straight line from the higher charge's minimum (x = 0) to the lower's (x = 1). A charge's relaxation energy is its energy at the other's structure above its own minimum. Its phonon energy is from the cell's curvature along Q about that minimum, and its Huang–Rhys factor counts the phonons in its relaxation. A barrier on the curves is the least classical energy at which the two states meet, with the carrier at its band's edge. Tunnelling or a crossing off the line can make a real activation energy far lower, and a repulsive centre's field adds to it. Marcus's is (released − λ)²/4λ, for the mean relaxation energy λ, where the two are within twofold. A capture is inverted if it releases more than the final charge's relaxation energy. Light's energies are vertical ones, between the level and that band's edge. They're given where they lie in the gap and both charges keep the carrier on the defect, and don't show that it glows. A width is at half height, for a Gaussian. It takes one vibration along the line for all those in the cell, and so is narrower than they would give wherever soft and stiff ones both take part. A cross-section is for direct capture by many phonons alone, into one final structure, and is the coefficient over √(3kT/m), with the density-of-states mass. It leaves out capture through excited or hydrogen-like states, other vibrations, Auger capture and light, so a real one can be far larger. The carrier is taken to be in its band, though many oxides trap holes by themselves. A host's atom between the sites, with an empty site beside it, has sometimes just swung aside by about 1 Å, with its bonds whole. A small v is a vacancy.", "notes_with_values_in_HSE06_unless_they_name_another_method": ["Some of these results are doubtful; see the notes after them."], "band_gap_eV": {"HSE06": 5.59, "DD-r²SCAN": 6.65, "HISS": 6.62, "r²SCAN": 4.91}, "level_above_valence_band_eV": {"HSE06": 3.05, "DD-r²SCAN": 3.48, "HISS": 3.5, "r²SCAN": 2.43}, "distance_between_the_minima_u½Å": {"HSE06": 2.42, "DD-r²SCAN": 2.35, "HISS": 2.31, "r²SCAN": 2.51}, "longest_move_of_an_atom_Å": {"HSE06": 0.49, "DD-r²SCAN": 0.47, "HISS": 0.44, "r²SCAN": 0.54}, "part_of_each_relaxation_energy_from_ions_beyond_the_cell_eV": 0.2, "states": [{"charge": 1, "net_spin_μB": 0, "structure_in_HSE06": "One C lies 0.90 Å from a 4-fold site of N, with 1 N at 1.20 Å and 1 Li at 1.83 Å. One Li lies 0.80 Å from a 4-fold site of Al, with 1 C at 1.83 Å, 2 N at 1.92 to 1.93 Å and 2 Al at 2.56 to 2.57 Å. A 4-fold site of N is empty, 2.28 Å from the C and 1.76 Å from the Li. Those two atoms are 1.83 Å apart.", "relaxation_energy_eV": {"HSE06": 1.23, "DD-r²SCAN": 1.3, "HISS": 1.38, "r²SCAN": 1.1}, "phonon_energy_meV": {"HSE06": 41, "DD-r²SCAN": 42, "HISS": 42, "r²SCAN": 43}, "Huang_Rhys_factor": {"HSE06": 27.0, "DD-r²SCAN": 28.0, "HISS": 30.0, "r²SCAN": 23.0}}, {"charge": 0, "net_spin_μB": 1, "structure_in_HSE06": "One C lies between the sites, with 1 N at 1.29 Å, 1 Li at 1.85 Å and 1 Al at 2.11 Å. One Li lies 0.74 Å from a 4-fold site of Al, with 1 C at 1.85 Å, 2 N at 1.88 to 1.96 Å and 2 Al at 2.57 to 2.61 Å. A 4-fold site of N is empty, 2.12 Å from the C and 1.79 Å from the Li. Those two atoms are 1.85 Å apart.", "relaxation_energy_eV": {"HSE06": 1.17, "DD-r²SCAN": 1.23, "HISS": 1.28, "r²SCAN": 1.13}, "phonon_energy_meV": {"HSE06": 48, "DD-r²SCAN": 50, "HISS": 52, "r²SCAN": 46}, "Huang_Rhys_factor": {"HSE06": 22.0, "DD-r²SCAN": 22.0, "HISS": 23.0, "r²SCAN": 22.0}}], "electron_capture": {"reaction": "C_N–Li_Al(+1) + e⁻ → C_N–Li_Al(0)", "centre": "attractive", "energy_released_eV": {"HSE06": 2.55, "DD-r²SCAN": 3.17, "HISS": 3.12, "r²SCAN": 2.48}, "barrier_on_the_curves_eV": {"DD-r²SCAN": "not found, as the level stops moving", "HISS": "not found, as the level stops moving", "r²SCAN": "not found, as the level stops moving"}, "Marcus's_barrier_eV": {"HSE06": 0.38, "DD-r²SCAN": 0.71, "HISS": 0.6, "r²SCAN": 0.42}, "emitted_light_eV": {"HSE06": 1.37, "DD-r²SCAN": 1.94, "HISS": 1.83, "r²SCAN": 1.35}, "its_width_at_0_K_eV": {"HSE06": 0.44, "DD-r²SCAN": 0.47, "HISS": 0.49}, "absorbed_light_that_frees_the_carrier_eV": {"HSE06": 3.77, "DD-r²SCAN": 4.47, "HISS": 4.5, "r²SCAN": 3.58}, "doubts_on_the_cross_section": "An attractive centre often captures much faster through its hydrogen-like states.", "direct_multiphonon_cross_section_at_300_K_cm²": {"HSE06": 7.7e-21}, "in_HSE06": {"coupling_eV_per_u½Å": 0.011, "coupling_taken_at": "C_N–Li_Al(0)", "Sommerfeld_factor_at_300_K": 11.0, "coefficient_at_300_K_cm³_per_s": 1.6e-13, "cross_section_cm²": {"150 K": 8.7e-21, "450 K": 1.2e-20}, "its_activation_energy_near_300_K_eV": 0.01}}, "hole_capture": {"reaction": "C_N–Li_Al(0) + h⁺ → C_N–Li_Al(+1)", "centre": "neutral", "energy_released_eV": {"HSE06": 3.05, "DD-r²SCAN": 3.48, "HISS": 3.5, "r²SCAN": 2.43}, "barrier_on_the_curves_eV": {"DD-r²SCAN": "not found, as too few points count", "HISS": "not found, as too few points count"}, "Marcus's_barrier_eV": {"HSE06": 0.71, "DD-r²SCAN": 0.97, "HISS": 0.88, "r²SCAN": 0.39}, "emitted_light_eV": {"HSE06": 1.82, "DD-r²SCAN": 2.18, "HISS": 2.12, "r²SCAN": 1.33}, "its_width_at_0_K_eV": {"HSE06": 0.5, "DD-r²SCAN": 0.54, "HISS": 0.59, "r²SCAN": 0.43}, "absorbed_light_that_frees_the_carrier_eV": {"HSE06": 4.22, "DD-r²SCAN": 4.71, "HISS": 4.78, "r²SCAN": 3.55}, "doubts_on_the_cross_section": "With the coupling at C_N–Li_Al(0) instead, HSE06 gives under 1e-24 cm².", "direct_multiphonon_cross_section_at_300_K_cm²": {"HSE06": 2.9e-23, "r²SCAN": 2.5e-20}, "in_HSE06": {"coupling_eV_per_u½Å": 0.042, "coupling_taken_at": "C_N–Li_Al(+1)", "Sommerfeld_factor_at_300_K": 1.0, "coefficient_at_300_K_cm³_per_s": 2.7e-16, "cross_section_cm²": {"150 K": 2.1e-23, "450 K": 6.9e-23}, "its_activation_energy_near_300_K_eV": 0.04}}, "agreement_between_methods": {"the_level_lies": {"in the gap's upper half": "HSE06, DD-r²SCAN and HISS", "in the gap's lower half": "r²SCAN"}, "the_electron's_capture_is": {"inverted": "HSE06, DD-r²SCAN, HISS and r²SCAN"}, "the_hole's_capture_is": {"inverted": "HSE06, DD-r²SCAN, HISS and r²SCAN"}, "range_of_λ_among_the_hybrids_as_percent_of_its_mean": 11}, "atoms_in_HSE06": {"orbital_that_takes_the_carrier": "By Löwdin's projections at x = 0.4 and one k-point, which can make like atoms differ, it has 53% on C1 (mostly p) and 17% on N1 (mostly p), and 2% on the half of the atoms that is furthest from the defect.", "bonds_and_near_distances_that_change_most_Å_from_+1_to_0": ["Al4–C1 2.504 → 2.110", "N1–Al5 2.177 → 1.980", "N1–C1 1.196 → 1.289", "N1–Al4 2.073 → 1.993", "N1–Al6 2.000 → 1.930", "Al3–Li1 2.559 → 2.611"], "columns": "atom | place at x = 0, in Å from the defect's middle | move to x = 1, in Å | moments at x = 0 and 1, in μB | Bader charges likewise", "nearest_atoms": ["C1 | 1.21 0.23 -0.20 | -0.17 0.40 0.24 | 0.00 0.49 | 0.80 0.09", "Li1 | -0.16 -0.73 0.54 | 0.06 -0.04 -0.06 | 0.00 0.03 | 0.84 0.84", "N1 | 2.31 0.61 -0.45 | -0.08 0.01 0.02 | 0.00 0.19 | -1.99 -2.02", "Al1 | -1.08 2.27 0.24 | 0.09 -0.04 -0.01 | 0.00 0.02 | 1.98 2.12", "Al2 | -1.07 0.50 -2.24 | 0.01 -0.01 0.03 | 0.00 0.00 | 2.08 2.01", "N2 | 0.49 -0.39 2.32 | 0.00 -0.02 0.00 | 0.00 0.00 | -2.38 -2.36", "Al3 | -2.67 -0.37 0.23 | 0.01 0.00 -0.01 | 0.00 0.00 | 1.81 1.75", "N3 | 0.48 -2.31 -0.37 | -0.01 -0.04 0.00 | 0.00 0.01 | -2.37 -2.44", "Al4 | 2.08 2.52 0.32 | -0.02 -0.06 -0.01 | 0.00 0.07 | 2.48 2.48", "Al5 | 2.07 0.51 -2.61 | 0.00 -0.01 0.21 | 0.00 0.02 | 2.48 2.48", "Al6 | 3.80 -0.49 0.31 | -0.11 0.05 -0.04 | 0.00 0.02 | 2.48 2.49"]}, "curves_in_HSE06": {"columns": "x | Q in u½Å | the cell's energy in eV above its own minimum, of C_N–Li_Al(+1) | of C_N–Li_Al(0). Brackets mark a point that the curve leaves out, as one charge's electrons are changing their state there or before it, and a dash one that wasn't obtained.", "points": ["-1.25 | -3.01 | 2.607 | –", "-0.96 | -2.31 | 1.430 | (2.919)", "-0.67 | -1.62 | 0.640 | 2.134", "-0.35 | -0.85 | 0.159 | 1.479", "0.00 | 0.00 | 0.000 | 0.974", "0.20 | 0.48 | 0.046 | 0.730", "0.40 | 0.97 | 0.180 | 0.465", "0.60 | 1.45 | 0.399 | 0.226", "0.80 | 1.93 | 0.691 | 0.061", "1.00 | 2.42 | 1.028 | 0.000", "1.31 | 3.16 | 1.603 | 0.163", "1.59 | 3.84 | 2.266 | 0.613", "1.88 | 4.53 | (3.237) | 1.411", "2.17 | 5.25 | – | 2.616"]}, "host_crystal": {"primitive_cell_Å": ["3.1071 0.0000 0.0000", "-1.5536 2.6908 0.0000", "0.0000 0.0000 4.9789"], "supercell_matrix": [[-4, 0, 0], [1, -2, 2], [2, 5, 0]], "nearest_image_Å": 12.4, "means_over_directions_in_r²SCAN": {"optical_permittivity": 4.24, "static_permittivity": 8.23, "mean_longitudinal_optical_phonon_meV": 113}, "masses_of_one_band_and_valley_in_HSE06": {"electron": {"density_of_states": 0.3, "harmonic_mean": 0.3}, "hole": {"density_of_states": 1.6, "harmonic_mean": 0.64}}}, "notes_on_the_results": {"notes_with_values_in_HSE06_unless_they_name_another_method": ["C_N–Li_Al(+1) is never the lowest charge (a negative U), by at least 0.48 eV: +2 and -1 are equal at 1.79 eV from the valence band's edge.", "This C_N–Li_Al(0) lies 1.00 eV above the lowest that was found at that charge, and so is metastable. The level between the two charges' lowest states is at 2.05 eV from the valence band's edge.", "In C_N–Li_Al(0), C has left its site.", "C_N–Li_Al(0) is never the lowest charge (a negative U), by at least 0.74 eV: +2 and -1 are equal at 1.79 eV from the valence band's edge.", "In DD-r²SCAN, HISS and r²SCAN the level stops moving along the line before it reaches the conduction band. An excited state, which an extended curve may follow, or other motions could still take it there, so this doesn't show that electrons are captured slowly.", "In r²SCAN the carrier changes its orbital on the defect between the minima. The curves keep to one orbital, so barriers beyond that change are less sure."]}, "run_times": ["HSE06 relaxation and search for lower electronic states in our DFT code, 4 runs (160 atoms): 18 to 115 s each on one H100.", "HSE06 in our DFT code: both charges' relaxations, the points of both curves, and the searches for lower electronic states (160 atoms): 168 s on one H100.", "HSE06 relaxation of the perfect supercell, and band edges in the primitive cell, in our DFT code (160 atoms): 16 s on one H200.", "HSE06 electron–phonon couplings with the band edges in our DFT code (160 atoms): 82 s on one H100.", "DD-r²SCAN in our DFT code: both charges' relaxations, the points of both curves, and the searches for lower electronic states (160 atoms): 197 s on one H100.", "DD-r²SCAN relaxation of the perfect supercell, and band edges in the primitive cell, in our DFT code (160 atoms): 17 s on one H200.", "HISS in our DFT code: both charges' relaxations, the points of both curves, and the searches for lower electronic states (160 atoms): 182 s on one H100.", "HISS relaxation of the perfect supercell, and band edges in the primitive cell, in our DFT code (160 atoms): 34 s on one H200.", "r²SCAN in our DFT code: both charges' relaxations, the points of both curves, and the searches for lower electronic states (160 atoms): 658 s on 32 vCPUs (AMD EPYC 9755).", "r²SCAN relaxation of the perfect supercell, and band edges in the primitive cell, in our DFT code (160 atoms): 12 s on one H200."]}